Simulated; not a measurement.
{"formula": "NaGaSi2O6", "space_group": "C2/c", "property": "band gap", "method": {"name": "HSE06, without phonons or spin–orbit coupling, but for the values that name the coupling", "program": "dft"}, "notes": ["HSE06's band edges were sought on its k-mesh, at points where the ground state's bands lie at or near their edges, and where its own levels pointed to a narrower gap. So a place that symmetry doesn't fix is usually taken from those bands, and is only rough.", "Coordinates of k are in the reciprocal axes of the conventional cell."], "structure": {"cell": {"a": 9.566, "b": 8.696, "c": 5.277, "beta": 107.73}, "sites": [["Na", "4e", 0, 0.2001, 0.25], ["Ga", "4e", 0, 0.5976, 0.25], ["Si", "8f", 0.2087, 0.0913, 0.7668], ["O", "8f", 0.1121, 0.4215, 0.1341], ["O", "8f", 0.1408, 0.2592, 0.6965], ["O", "8f", 0.1472, 0.0098, 0.9914]], "relaxed_in": "r²SCAN", "starting_structure": "a measured one from the Crystallography Open Database"}, "values": {"band_gap_eV": 6.45, "gap_type": "indirect", "valence_top_at": "near k = (0, 0.51, 0)", "conduction_bottom_at": "Γ", "least_direct_gap_eV": 6.55, "least_direct_gap_at": "Γ", "band_gap_with_spin_orbit_eV": 6.45}, "ground_state": {"method": "r²SCAN", "program": "dft", "energy_above_hull_meV_per_atom": 0, "band_gap_eV": 5.32, "magnetic_order": "none"}, "notes_on_the_results": {"notes": ["Spin–orbit coupling doesn't change the gap in r²SCAN on this structure, and so is taken not to change HSE06's."], "on_the_method": {"known_error": "In our tests on 19 crystals other than halides to which it gave over 6 eV, HSE06 missed the measured gap, mostly an edge of absorption, by 0.65 eV on average, and was usually too narrow."}}, "run_times": {"this_property": ["HSE06 single point with band energies (20 atoms, 30 k-points, bands at 6 k-points): 22 s on 16 vCPUs (AMD EPYC).", "r²SCAN+SOC single point with band energies (20 atoms, 45 k-points, with a search for the band edges over many further k-points): 17 s on 16 vCPUs (AMD EPYC).", "Together these used 10 vCPU-minutes.", "Of these, the runs added for a study of the band edges with spin–orbit coupling (methods run: r²SCAN+SOC) used 4.5 vCPU-minutes.", "A calculation may also rest on runs that weren't added for it."]}}